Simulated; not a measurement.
{"formula": "AgPd2F5", "space_group": "C2/m", "property": "effective masses", "method": {"name": "r²SCAN without spin–orbit coupling or phonons, as the bare bands' conductivity masses, averaged over each edge's carriers at 300 K", "program": "The DFT code and BoltzTraP2 26.3.1", "known_error": "We have no test on magnets or on bands as narrow as its electrons', whose masses depend strongly on the functional, and whose real carriers often hop as small polarons."}, "notes": ["A carrier's mass is the harmonic mean over directions.", "The distance to the next band is the least at one k-point, among the states within 0.1 eV of the edge.", "The moments are held in their order, which a real crystal may have lost at 300 K. Another order, even of nearly the same energy, can halve or double a heavy mass.", "Values are capped at 50 mₑ. A heavier mass is only rough, and the interpolation's noise can make it far too light.", "The remaining notes are on the crystal's structure and ground state.", "r²SCAN can choose the wrong magnetic order, or give one to a crystal that really has none."], "caution": "Some of these results are doubtful; see the notes after them.", "structure": {"cell": {"a": 11.661, "b": 7.066, "c": 6.093, "beta": 114.2}, "sites": [["Ag", "4i", 0.4157, 0, 0.6427], ["Pd", "2a", 0, 0, 0], ["Pd", "2c", 0, 0, 0.5], ["Pd", "4e", 0.25, 0.25, 0], ["F", "4i", 0.3636, 0, 0.0794], ["F", "8j", 0.1232, 0.197, 0.174], ["F", "8j", 0.1259, 0.2049, 0.6239]], "relaxed_in": "r²SCAN", "starting_structure": "a calculated one, made by putting other elements into a structure from the Materials Project or the Crystallography Open Database and relaxing it with the learned potential PET-OMat"}, "values": {"electron_mass_mₑ": 10, "electron_masses_by_direction_mₑ": {"at 28° from [101]": 5.6, "along b": 8.6, "at 9° from [10−1]": "over 50"}, "electron_density_of_states_mass_mₑ": 13, "effective_density_of_conduction_states_at_300_K_per_cm3": 1.2e+21, "distance_to_the_next_conduction_band_of_its_spin_eV": 0.07, "hole_mass_mₑ": 1.3, "hole_masses_by_direction_mₑ": {"along c": 0.46, "normal to the bc plane": 30, "along b": "over 50"}, "hole_density_of_states_mass_mₑ": 6.0, "effective_density_of_valence_states_at_300_K_per_cm3": 3.7e+20, "distance_to_the_next_valence_band_of_its_spin_eV": 0.71}, "ground_state": {"method": "r²SCAN", "program": "dft", "energy_above_hull_meV_per_atom": 56, "magnetic_order": "antiferromagnetic"}, "notes_on_the_results": {"notes": ["Electrons: 5.64 mₑ at 28° from [101], 8.64 along b and 940 at 9° from [10−1], with a harmonic mean of 10.2. Their density-of-states mass, with all bands and valleys, is 12.9 mₑ. At the edge's own wavevector, the next band of its spin lies 0.21 eV higher. Among the states within 0.1 eV of the edge, that vertical distance falls to about 0.07 eV.", "Holes: 0.46 mₑ along c, 30.2 normal to the bc plane and 61 along b, with a harmonic mean of 1.34. Their density-of-states mass, with all bands and valleys, is 5.99 mₑ. At the edge's own wavevector, the next band of its spin lies 0.81 eV lower. Among the states within 0.1 eV of the edge, that vertical distance falls to about 0.71 eV.", "The gap of these bands, 0.71 eV, is well under HSE06's, 2.36, so their edges may be other states than the real ones, or have other shapes.", "The magnetic cell is twice as large as the crystal's primitive cell. That folds the bands, so the next band can be the same one, brought from another wavevector.", "The remaining notes are on the crystal's structure and ground state.", "The crystal's relaxation began in space group Imma with 16 atoms in the primitive cell, and didn't keep that symmetry.", "Without a U, the gap in r²SCAN of a compound with moments on an open d shell can be several times too narrow."]}, "run_times": {"this_property": ["r²SCAN single point with band energies, 6 runs (32 atoms, 108 k-points, spin-polarised): from 33 s (bands at 1 k-point) to 9.2 min (bands at 320 k-points) on 16 vCPUs, summing to 17 min.", "BoltzTraP2, band interpolation and Boltzmann transport (32 atoms, 14 bands, 528 irreducible k-points): 6 s on 4 vCPUs (AMD EPYC).", "Together these used 4.6 vCPU-hours."]}}